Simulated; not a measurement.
{"formula": "Ag2In3", "space_group": "P-3m1", "property": "relaxed structure and formation energy", "method": {"name": "r²SCAN", "program": "dft", "known_error": "On alloys and other crystals with few anions or none in our tests, it missed measured formation enthalpies by 0.05 eV per atom and volumes by 1.5% on average. Its competing phases and elements may have used any of our builds. Put on one zero, their energies agreed within 0.13 meV per atom in nine of ten, but about one magnetic run in fifty ended in another state."}, "notes": ["A learned potential took the relaxation's first steps, and DFT finished it. No distortion of lower symmetry was looked for, except any that an order of spins or orbitals brings, so the crystal may be unstable against one.", "The hull is built from a list of measured and predicted phases of these elements, in the same method. Most of those were relaxed by a learned potential and then loosely by DFT, which in a few left the potential's cell as it was.", "In our tests the cohesive energies of 22 transition metals missed by 0.4 eV per atom on average, and a compound carries its elements' errors in proportion.", "The states at the Fermi level are averaged over about 0.1 eV.", "A label such as In1 counts that element's sites, in the structure's order.", "The formation energy is relative to fcc Ag and tetragonal In.", "Our list of phases has no other structure of this formula, so none was compared."], "caution": "Some of these results are doubtful; see the notes after them.", "values": {"formation_energy_eV_per_atom": -0.004, "energy_above_hull_meV_per_atom": 60, "cohesive_energy_eV_per_atom": 2.59, "band_gap_eV": 0.0, "states_at_fermi_level_per_eV_per_atom": 0.33, "unenhanced_sommerfeld_coefficient_mJ_per_K2_per_mol_of_atoms": 0.79, "density_g_per_cm3": 8.13, "volume_Å3_per_atom": 22.89, "magnetic_order": "none", "dimensions_of_bonding": 3, "is_polar": false, "nearest_neighbours_Å": {"Ag–In": 2.87}, "neighbours": {"Ag": "8 In at 2.87 to 3.10 Å and 3 Ag at 3.36 Å", "In1": "6 Ag at 2.89 Å and 6 In at 3.44 Å", "In2": "5 Ag (1 at 2.87, 3 at 2.94 and 1 at 3.10 Å) and 6 In (3 at 3.24 and 3 at 3.44 Å)"}, "lowest_mixture_of_other_formulas": [{"formula": "AgIn2", "space_group": "Fm-3m", "share_of_atoms": 0.84, "formation_energy_eV_per_atom": -0.066, "structure_is_by_analogy": true}, {"formula": "Ag3In", "space_group": "Pmmn", "share_of_atoms": 0.16, "formation_energy_eV_per_atom": -0.054, "structure_is_by_analogy": true}], "energy_above_that_mixture_meV_per_atom": 60}, "structure": {"cell": {"a": 4.705, "c": 5.969}, "sites": [["Ag", "2d", "1/3", "2/3", 0.166], ["In", "1a", 0, 0, 0], ["In", "2d", "1/3", "2/3", 0.6473]], "relaxed_in": "r²SCAN", "before_relaxation": {"source": "a calculated one from the Alexandria database", "space_group": "P-3m1", "cell": {"a": 4.77, "c": 6.035}, "sites": [["Ag", "2d", "1/3", "2/3", 0.1637], ["In", "1a", 0, 0, 0], ["In", "2d", "1/3", "2/3", 0.6468]]}}, "notes_on_the_results": {"notes": ["In a separate calculation of its elastic constants at 0 K, a strain lowered the structure's energy, so it came out mechanically unstable. These values are for it undistorted.", "The AgIn₂ in the mixture lies 19 meV per atom below a measured form, which is in space group I4/mcm (COD 1509415).", "The relaxed crystal is itself among the listed phases, one from Alexandria.", "No lower state came from starting with parallel spins."]}, "run_times": {"relaxation_and_ground_state": ["The learned potential PET-MAD, first guess at the structure, which DFT may not use (5 atoms): 12 s on 4 vCPUs (AMD EPYC).", "r²SCAN single point, 5 runs (5 atoms): from 15 s (288 k-points, light settings) to 30 s (972 k-points) on 4 vCPUs (Intel Xeon), summing to 1.9 min.", "r²SCAN relaxation (5 atoms, 448 k-points, 6 steps): 44 s on 4 vCPUs (Intel Xeon).", "r²SCAN single point with band energies (5 atoms, 525 k-points, bands at 227 k-points): 26 s on 4 vCPUs (Intel Xeon).", "Together these used 13 vCPU-minutes."]}}